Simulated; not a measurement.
{"formula": "CsK2CeBr6", "space_group": "P2_1/c", "property": "relaxed structure and formation energy", "method": {"name": "r²SCAN+U (U = 1 eV on Ce)", "program": "dft", "known_error": "On oxides and halides of Ce and uranium in our tests, it missed measured formation enthalpies by 0.04 eV per atom on average."}, "notes": ["A learned potential took the relaxation's first steps, and DFT finished it. No distortion of lower symmetry was looked for, except any that an order of spins or orbitals brings, so the crystal may be unstable against one.", "The hull is built from a list of measured and predicted phases of these elements, in the same method. Most of those were relaxed by a learned potential and then loosely by DFT, which in a few left the potential's cell as it was.", "The energies of the metals with a U, and of O₂, F₂ and Cl₂, each have a shift that is fitted to measured formation enthalpies.", "A label such as Br1 counts that element's sites, in the structure's order.", "The formation energy is relative to bcc Cs, bcc K, Ce's fitted energy and solid Br₂.", "Our list of phases has no other structure of this formula, so none was compared.", "The electrons with a U may settle in several states, and this is the lowest that a search found in this cell. The moment on Ce is the spin alone, without the orbital moment, which opposes the spin and is usually larger.", "In our tests on UO₂, CeO₂ and CeF₃, the gap in r²SCAN+U was about 1 to 3 eV too narrow (against the measured gaps in Chen and Kaltsoyannis, J. Phys. Chem. C 126, 11426, 2022; Lukens et al., Chemical Science, 2023; and Itoh et al., Journal of Luminescence, 2009).", "r²SCAN+U can choose the wrong magnetic order, or give one to a crystal that really has none."], "caution": "Some of these results are doubtful; see the notes after them.", "values": {"formation_energy_eV_per_atom": -2.106, "energy_above_hull_meV_per_atom": 35, "band_gap_eV": 2.16, "gap_is_direct": true, "least_direct_gap_eV": 2.16, "density_g_per_cm3": 3.33, "volume_Å3_per_atom": 41.48, "magnetic_order": "ferromagnetic", "kind_of_order_is_decided_in_this_method": false, "net_moment_μB_per_formula_unit": 1.0, "dimensions_of_bonding": 3, "is_polar": false, "nearest_neighbours_Å": {"Ce–Br": 2.89, "K–Br": 3.26, "Cs–Br": 3.44}, "neighbours": {"Cs": "6 Br (2 at 3.44, 2 at 3.66 and 2 at 3.74 Å) [CsBr₆ octahedron, angles 72 to 108°]", "K": "6 Br at 3.26 to 3.47 Å", "Ce": "6 Br (2 at 2.89, 2 at 2.93 and 2 at 2.96 Å) [CeBr₆ octahedron, angles 87 to 93°]", "Br1": "1 Ce at 2.93 Å, 2 K at 3.31 and 3.33 Å and 1 Cs at 3.66 Å", "Br2": "1 Ce at 2.89 Å, 2 K at 3.26 and 3.44 Å and 1 Cs at 3.44 Å", "Br3": "1 Ce at 2.96 Å, 2 K at 3.42 and 3.47 Å and 1 Cs at 3.74 Å"}, "lowest_mixture_of_other_formulas": [{"formula": "K2CeBr5", "space_group": "Pnma", "share_of_atoms": 0.533, "formation_energy_eV_per_atom": -2.16, "structure_is_from": "the Materials Project"}, {"formula": "Cs3CeBr6", "space_group": "P2_1/c", "share_of_atoms": 0.333, "formation_energy_eV_per_atom": -2.173, "structure_is_by_analogy": true}, {"formula": "KBr", "space_group": "Fm-3m", "share_of_atoms": 0.133, "formation_energy_eV_per_atom": -1.988, "structure_is_from": "the Materials Project"}], "energy_above_that_mixture_meV_per_atom": 35}, "structure": {"cell": {"a": 8.012, "b": 8.935, "c": 14.421, "beta": 126.52}, "sites": [["Cs", "2a", 0, 0, 0], ["K", "4e", 0.237, 0.0569, 0.7207], ["Ce", "2d", 0.5, 0, 0.5], ["Br", "4e", 0.1341, 0.1136, 0.2807], ["Br", "4e", 0.2251, 0.6575, 0.0342], ["Br", "4e", 0.4653, 0.2431, 0.1169]], "relaxed_in": "r²SCAN+U (U = 1 eV on Ce)", "before_relaxation": {"source": "a calculated one from the Alexandria database", "space_group": "P2_1/c", "cell": {"a": 8.134, "b": 8.728, "c": 14.427, "beta": 123.67}, "sites": [["Cs", "2a", 0, 0, 0], ["K", "4e", 0.282, 0.0821, 0.7481], ["Ce", "2d", 0.5, 0, 0.5], ["Br", "4e", 0.131, 0.075, 0.2855], ["Br", "4e", 0.2898, 0.6701, 0.0761], ["Br", "4e", 0.441, 0.2209, 0.0921]]}}, "notes_on_the_results": {"notes": ["The crystal's relaxation moved far from the starting structure.", "The magnetic order is undecided, since the lowest states are too close to rank with confidence. The spins lie 8.0 Å or more apart and hardly couple, so they would be paramagnetic at all but the lowest temperatures.", "Occupations of the f shells' natural orbitals, out of 1 for each spin, with U = 1 eV on Ce: Ce, majority 1.00, 0.04, 0.03 × 2, 0.01 × 3 and minority 0.02 × 3, 0.01 × 3, 0.00.", "The band gap is direct, at the zone-boundary point k = (0.5, 0, −1). Both edges of the gap belong to the majority spin. The valence bands are as high at Γ, to within 0.01 eV. Here k is in the reciprocal axes of the conventional cell."]}, "run_times": {"relaxation_and_ground_state": ["The learned potential PET-MAD, first guess at the structure, which DFT may not use (20 atoms): 17 s on 4 vCPUs (AMD EPYC).", "r²SCAN+U single point, 6 runs (20 atoms): from 56 s (8 k-points, spin-polarised, light settings) to 2.6 min (12 k-points, spin-polarised, light settings) on 4 vCPUs (Intel Xeon), summing to 10 min.", "r²SCAN+U single point, 8 runs (spin-polarised, light settings): from 34 s (20 atoms, 18 k-points) to 2.1 min (40 atoms, 9 k-points) on 16 vCPUs, summing to 8.6 min.", "r²SCAN+U search for the lowest filling of the orbitals, 2 runs (20 atoms, 4 k-points, spin-polarised, light settings): 47 to 90 s each on 4 vCPUs (Intel Xeon).", "r²SCAN+U relaxation, 4 runs (spin-polarised): from 6.3 min (20 atoms, 64 k-points, 2 steps) to 12 min (20 atoms, 12 k-points, 16 steps) on 16 vCPUs (Intel Xeon), summing to 32 min.", "r²SCAN+U single point with band energies, 2 runs (20 atoms, 64 k-points, spin-polarised): 2.0 min (bands at 36 k-points) and 2.4 min (bands at 55 k-points) on 16 vCPUs (Intel Xeon).", "Together these used 13 vCPU-hours."]}}